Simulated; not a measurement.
{"formula": "SrHgTc2O8", "space_group": "P-3m1", "property": "Bader charges", "method": {"name": "r²SCAN+rVV10, with Bader's analysis of the density", "program": "our DFT code", "known_error": "In our tests on over 100 crystals, our DFT code's and VASP's mean charges of an element differed by 0.01 e in the median, and by about 0.3 e at most, in perchlorates, where our DFT code's match a calculation with all the electrons."}, "notes": ["Sites are numbered by element in the order of the structure's list, and are given only where an element's atoms differ by 0.05 e or more.", "A Bader charge is not an oxidation state: in a salt it's usually smaller, and in an alloy it also counts how the atoms share the space.", "Our own script averages the atoms' charges, and gives any maximum of the density on a bond between two like atoms of a non-metal or metalloid to those atoms.", "The values leave out spin–orbit coupling.", "The remaining notes are on the crystal's structure and ground state.", "The gap in r²SCAN+rVV10 is typically 20 to 30% too narrow, by our tests."], "caution": "The crystal's structure or ground state is in some doubt; see the notes after the results.", "values": {"mean_charges_e": {"Sr": 1.72, "Hg": 0.14, "Tc": 2.62, "O": -0.89}, "charges_of_unlike_sites_e": {"O1": -0.77, "O2": -0.93}, "mean_basin_volumes_Å3": {"Sr": 17.3, "Hg": 37.5, "Tc": 11.6, "O": 19.8}}, "structure": {"cell": {"a": 6.437, "c": 7.215}, "sites": [["Sr", "1a", 0, 0, 0], ["Hg", "1b", 0, 0, 0.5], ["Tc", "2d", "1/3", "2/3", 0.2623], ["O", "2d", "1/3", "2/3", 0.4967], ["O", "6i", 0.1879, 0.8121, 0.1829]], "relaxed_in": "r²SCAN+rVV10", "starting_structure": "a calculated one from the Alexandria database"}, "ground_state": {"method": "r²SCAN+rVV10", "program": "our DFT code", "energy_above_hull_meV_per_atom": 84, "magnetic_order": "none"}, "notes_on_the_results": {"notes": ["The basins leave out 9% of the cell, where the density is under 0.001 electrons per bohr³.", "The remaining notes are on the crystal's structure and ground state.", "The crystal's relaxation began in space group C2/m with 12 atoms in the primitive cell, and ended within 0.03 Å of the higher symmetry of space group P-3m1.", "The crystal's strongest bonds, judged by their lengths, formed layers before its relaxation, and now form a three-dimensional network."]}, "run_times": {"this_property": ["Our DFT code, r²SCAN+rVV10 single point with Bader charges (12 atoms, 144 k-points): 13 s on 16 vCPUs (Intel Xeon)."]}}